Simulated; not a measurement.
{"subject": "A step of wet etching: the Ti–O bond of Ti(OH)₃–OTi(OH)₃, attacked in water by HF, with 1 further water molecule", "context": "The cluster is a free molecule that stands for one site of TiO₂, with no lattice to hold it. A metal starts with at most four neighbours here, fewer than it has in many solids, and so may react far more easily than its film. Its levels include its uptake of water, which is taken to be fast, so they aren't like for like with a nonmetal's. It can take up only the case's own few waters, which it shares with any second metal, so it may still have too few. The etchant is met in dilute HF. Clusters and etchants are crossed systematically, so this needn't be a workable etch, and one step's rate isn't a film's etch rate.", "cluster_smiles": "[OH][Ti]([OH])([OH])[O:2][Ti:1]([OH])([OH])[OH]", "etchant_smiles": "[FH:3]", "numbered_atoms": "1 is the centre, 2 leaves it, and 3 or an atom like it attacks. Protons on N, O, S and halogens are free to move, so the names are of the starting forms.", "total_charge": 0, "method": {"search": "A learned potential (OrbMol-v2), with a correction for the solvent that we fitted to DFT, searched at random for the complexes, intermediates and saddles, with protons passing directly or by way of the other molecules. It kept only paths on which the named etchant breaks the named bond, though a water may bind the centre too, and which leave the cluster's other bonds whole. So an attack by another of the molecules, on another bond or on a capping group may be faster. It also left out structures with a further bridge to a metal, which can be much lower. Most of that search ran on a quicker network that we taught to copy the potential, which then refined the lowest. A second search tried more of the waters on each metal, and other ways of sharing them and their protons, at the minima and saddles of the likelier paths, and a third did so again at those that then seemed to decide the barrier. DFT converged those that seemed clearly lower, and ωB97M-V chose among them. B3LYP-D4 binds each of a metal's ligands about 10 kJ/mol more weakly than ωB97M-V. That, and its liking for H₃O⁺, were then allowed for in choosing those forms, the paths and the side wells. All structures are closed shells, so no path by way of radicals, or of the solid's own electrons and holes, was searched.", "structures_and_vibrations": "B3LYP-D4 in PySCF, in a C-PCM continuum of water with SMD's radii (but at least 2 Å for metals), then converged the lowest candidates, followed each saddle downhill to both its ends by relaxations in short steps, and gave the vibrations, by differences of its forces. Its basis is def2-SVP on H to F, and def2-TZVP on heavier atoms without the main groups' f functions, with diffuse functions on N, chalcogens and halogens. Every structure, vibration and energy here is from DFT or beyond. ", "energies": "Final energies are single points by PySCF, in the def2-TZVPD basis with density fitting, in SMD's continuum of water at 25 °C, with SMD18's radii for Br and I and at least 2 Å for each metal. Elements past Kr have def2's scalar-relativistic core potentials, and there is no other relativity, no spin–orbit coupling and no counterpoise correction. The second continuum is C-PCM, with 1.2 times the van der Waals radii (1.32 Å for H, and at least 2.4 Å for metals) and no surface tensions. The values in a vacuum are on the same structures. There most ions with two or more negative charges don't bind their last electrons, which only the basis holds in. CCSD(T) is a composite estimate of its basis limit in a vacuum, with ωB97M-V's solvation energy added: Hartree–Fock in quadruple zeta, MP2's correlation extrapolated from triple and quadruple zeta (both by PySCF), and Psi4's DLPNO-CCSD(T) less its local MP2 in triple zeta, with its normal cut-offs, but for a tight one on pairs and looser ones on triples. The bases are jun-cc-pV(n+d)Z for H, B to F and Al to Cl, cc-pwCVnZ for the d block, and aug-cc-pwCVnZ less its highest diffuse shell for the heavier p block, with core potentials from Cu on. The d block's outer cores and the heavier p block's d shells are correlated, and other cores are frozen. On 14 small reactions of ours, the local approximation was 0.014 eV (0.6% of their mean size) from canonical CCSD(T) on average, and at most 0.04 eV (3%), and bound every complex a little too weakly.", "charges_and_bond_orders": "Charges, Wiberg's bond orders (both in intrinsic atomic orbitals) and frontier levels are ωB97M-V's in SMD. Atoms are numbered by their lines in that point's own structure, and angles are in degrees.", "free_energies": "A free energy adds to each method's energy the zero-point and thermal terms of a rigid rotor and harmonic oscillator, with Grimme's free-rotor entropy for soft modes, at 1 mol/L. Each state is the lowest arrangement that was found for it, with no symmetry number or entropy of conformers, so values are for one bond. Changes of conformer and of hydrogen bonds, the moves of protons away from an intermediate's centre or within the reactants' and products' complexes, and a metal's uptake of water are all taken to be fast.", "barriers_and_rates": "The barrier is the largest rise in free energy along the path, from the separate reactants, their complex, or any intermediate that is reached before that rise's top. B3LYP-D4, with estimated thermal terms, judges which minima off the path are so reached. But where such a minimum seemed deep enough to raise the barrier, and its way in lay within about 30 kJ/mol of that top, ωB97M-V at 25 °C settles it for all methods. Every method's barrier is along the path that is lowest by ωB97M-V, which needn't be its own lowest. Rates are Eyring's, with no tunnelling or recrossing. The continuum is that of pure water at 25 °C at every temperature, which is a rough stand-in for a hot or concentrated bath, and its own entropy is counted in the energy. Bringing molecules together costs a gas's entropy here, so a barrier from the separate reactants probably grows too fast with temperature, by roughly 15 kJ/mol in 100 K, and these rates give no reliable activation energy."}, "known_errors": "These calculations missed their check against measurements, in every method. On 31 measured rates of molecules in water, ωB97M-V's barriers are 13 kJ/mol (17%) off on average, which is over a hundredfold in rate. It orders 49 of 53 clearly different pairs of molecules' rates rightly, but its differences are about as far off as the measured ones are large. Against 19 etch rates of Si, Ge and their compounds, each taken as one site's barrier, it's 27 kJ/mol (30%) off, and orders only 16 of 21 clear pairs rightly, so it doesn't predict selectivities. Its 22 activation energies are 30 kJ/mol (51%) too low on average. No molecule tested an oxidation, fluoride's attack on Si, or any bond of Si or Ge but Si–O, and nothing tested HfO₂, ZrO₂, a low-k film or any III–V compound but AlN. For metals, ωB97M-V's barriers are 15 kJ/mol (29%) too low on average for eight exchanges on dissolved Al and Ga. Against nine etch rates of metals' oxides they are 44 (54%) too low, and order only 8 of 14 clear pairs rightly. In our own tests, three new searches in place of the one, with an earlier and less thorough way of following them up, moved 102 barriers by 4 kJ/mol (6%) on average, 13 of them by over 10, and by at most 26. Converging and vibrating the structures again in a triple-zeta basis on every atom moved 21 smaller cases' barriers by 1.2 kJ/mol (1.4%) on average, and by at most 4. The forces leave out the grid's response. Adding it, on a finer grid, moved 34 structures' free energies by 0.3 kJ/mol on average (0.4% of a typical barrier), and by at most 3.", "separate_reactants": {"about": "The zero of every level is the cluster alone at 1 mol/L, and the etchant together with its waters at 1 mol/L, each in the continuum. Its metal has taken up no more water there, so the other levels include any that it then binds.", "cluster": {"centre": "Ti6", "centre's_charge": 1.53, "centre's_neighbours": [{"atoms": "Ti6–O5", "group": "O(Ti), which leaves", "length_ang": 1.803, "bond_order": 0.99, "charge": -0.75, "hydrogen_bonds_accepted": 0}, {"atoms": "Ti6–O7", "group": "OH", "length_ang": 1.813, "bond_order": 0.99, "charge": -0.79, "hydrogen_bonds_accepted": 0, "angle_from_the_leaving_atom": 113}, {"atoms": "Ti6–O8", "group": "OH", "length_ang": 1.843, "bond_order": 0.87, "charge": -0.8, "hydrogen_bonds_accepted": 1, "angle_from_the_leaving_atom": 102}, {"atoms": "Ti6–O9", "group": "OH", "length_ang": 1.822, "bond_order": 0.96, "charge": -0.8, "hydrogen_bonds_accepted": 0, "angle_from_the_leaving_atom": 112}], "highest_filled_eV": -11.124, "lowest_empty_eV": 0.459}, "etchant_with_its_waters": {"molecules": "HF + H₂O", "highest_filled_eV": -12.33}}, "mechanism": "binding first: the metal takes a new group, beside its waters or in place of one, and the bond breaks afterwards", "lowest_path_found": [{"point": "the reactants' complex", "molecules": "Ti₂H₆O₇ + HF + H₂O", "free_energy_at_25_C_kJ_per_mol": {"ωB97M-V": 14.3, "PBE0-D3(BJ)": 6.2, "r²SCAN-D4": 5.1, "LC-ωPBE-D3(BJ)": 13.5, "ωB97M-V in C-PCM": 15.7}, "energy_without_thermal_terms_by_ωB97M-V_kJ_per_mol": -39.0, "centre": "Ti6", "centre's_charge": 1.53, "centre's_neighbours": [{"atoms": "Ti6–O5", "group": "O(Ti), which leaves", "length_ang": 1.822, "bond_order": 0.9, "charge": -0.74, "hydrogen_bonds_accepted": 0}, {"atoms": "Ti6–O7", "group": "OH", "length_ang": 1.816, "bond_order": 0.99, "charge": -0.79, "hydrogen_bonds_accepted": 0, "angle_from_the_leaving_atom": 108}, {"atoms": "Ti6–O8", "group": "OH", "length_ang": 1.795, "bond_order": 1.05, "charge": -0.78, "hydrogen_bonds_accepted": 0, "angle_from_the_leaving_atom": 109}, {"atoms": "Ti6–O9", "group": "OH", "length_ang": 1.847, "bond_order": 0.86, "charge": -0.8, "hydrogen_bonds_accepted": 1, "angle_from_the_leaving_atom": 110}]}, {"point": "saddle 1", "what": "Between the two ends of its descents, Ti6–F10 forms and H18 moves from F10 to O1.", "unstable_mode_per_cm": "81i", "that_mode_mostly_changes": ["Ti6–F10"], "free_energy_at_25_C_kJ_per_mol": {"ωB97M-V": 11.7, "PBE0-D3(BJ)": 18.3, "r²SCAN-D4": 5.7, "LC-ωPBE-D3(BJ)": 17.0, "ωB97M-V in C-PCM": 6.6}, "energy_without_thermal_terms_by_ωB97M-V_kJ_per_mol": -36.0, "note": "By ωB97M-V, with the thermal terms, it lies under a neighbouring minimum, and so is no barrier from that side.", "centre": "Ti6", "centre's_charge": 1.52, "centre's_neighbours": [{"atoms": "Ti6–O5", "group": "O(Ti), which leaves", "length_ang": 1.837, "bond_order": 0.83, "charge": -0.71, "hydrogen_bonds_accepted": 0}, {"atoms": "Ti6–O7", "group": "OH", "length_ang": 1.812, "bond_order": 1.02, "charge": -0.77, "hydrogen_bonds_accepted": 0, "angle_from_the_leaving_atom": 107}, {"atoms": "Ti6–O8", "group": "OH", "length_ang": 1.829, "bond_order": 0.94, "charge": -0.81, "hydrogen_bonds_accepted": 0, "angle_from_the_leaving_atom": 111}, {"atoms": "Ti6–O9", "group": "OH", "length_ang": 1.824, "bond_order": 0.96, "charge": -0.8, "hydrogen_bonds_accepted": 0, "angle_from_the_leaving_atom": 113}, {"atoms": "Ti6–F10", "group": "FH", "length_ang": 2.739, "bond_order": 0.07, "charge": -0.59, "hydrogen_bonds_accepted": 0, "angle_from_the_leaving_atom": 80}], "other_changing_bonds": [{"atoms": "O1–H18", "length_ang": 1.311, "bond_order": 0.32}, {"atoms": "F10–H18", "length_ang": 1.059, "bond_order": 0.49}]}, {"point": "intermediate 1", "what": "an intermediate with the bond whole, and a new group other than water on the metal", "molecules": "Ti₂H₉O₈F", "free_energy_at_25_C_kJ_per_mol": {"ωB97M-V": -35.4, "PBE0-D3(BJ)": -22.4, "r²SCAN-D4": -36.7, "LC-ωPBE-D3(BJ)": -28.2, "ωB97M-V in C-PCM": -40.7}, "energy_without_thermal_terms_by_ωB97M-V_kJ_per_mol": -96.1, "centre": "Ti6", "centre's_charge": 1.52, "centre's_neighbours": [{"atoms": "Ti6–O5", "group": "O(Ti), which leaves", "length_ang": 1.912, "bond_order": 0.69, "charge": -0.74, "hydrogen_bonds_accepted": 0}, {"atoms": "Ti6–O7", "group": "OH₂", "length_ang": 2.277, "bond_order": 0.24, "charge": -0.73, "hydrogen_bonds_accepted": 0, "angle_from_the_leaving_atom": 83}, {"atoms": "Ti6–O8", "group": "OH", "length_ang": 1.842, "bond_order": 0.94, "charge": -0.79, "hydrogen_bonds_accepted": 0, "angle_from_the_leaving_atom": 98}, {"atoms": "Ti6–O9", "group": "OH", "length_ang": 1.825, "bond_order": 1.01, "charge": -0.76, "hydrogen_bonds_accepted": 0, "angle_from_the_leaving_atom": 96}, {"atoms": "Ti6–F10", "group": "F", "length_ang": 1.857, "bond_order": 0.67, "charge": -0.56, "hydrogen_bonds_accepted": 0, "angle_from_the_leaving_atom": 157}, {"atoms": "Ti6–O11", "group": "OH₂", "length_ang": 2.23, "bond_order": 0.26, "charge": -0.73, "hydrogen_bonds_accepted": 0, "angle_from_the_leaving_atom": 84}]}, {"point": "saddle 2", "what": "Between the two ends of its descents, Ti6–O5 breaks.", "unstable_mode_per_cm": "61i", "that_mode_mostly_changes": ["O5–Ti6"], "free_energy_at_25_C_kJ_per_mol": {"ωB97M-V": 24.0, "PBE0-D3(BJ)": 34.0, "r²SCAN-D4": 26.1, "LC-ωPBE-D3(BJ)": 20.8, "ωB97M-V in C-PCM": 32.4}, "energy_without_thermal_terms_by_ωB97M-V_kJ_per_mol": -56.0, "centre": "Ti6", "centre's_charge": 1.46, "centre's_neighbours": [{"atoms": "Ti6–O5", "group": "O(Ti), which leaves", "length_ang": 2.84, "bond_order": 0.07, "charge": -0.77, "hydrogen_bonds_accepted": 1}, {"atoms": "Ti6–O7", "group": "O", "length_ang": 1.631, "bond_order": 1.99, "charge": -0.64, "hydrogen_bonds_accepted": 0, "angle_from_the_leaving_atom": 164}, {"atoms": "Ti6–O8", "group": "OH₂", "length_ang": 2.096, "bond_order": 0.36, "charge": -0.71, "hydrogen_bonds_accepted": 0, "angle_from_the_leaving_atom": 60}, {"atoms": "Ti6–O9", "group": "OH₂", "length_ang": 2.065, "bond_order": 0.41, "charge": -0.71, "hydrogen_bonds_accepted": 0, "angle_from_the_leaving_atom": 89}, {"atoms": "Ti6–F10", "group": "F", "length_ang": 1.847, "bond_order": 0.69, "charge": -0.57, "hydrogen_bonds_accepted": 0, "angle_from_the_leaving_atom": 78}, {"atoms": "Ti6–O11", "group": "OH₂", "length_ang": 2.1, "bond_order": 0.36, "charge": -0.72, "hydrogen_bonds_accepted": 0, "angle_from_the_leaving_atom": 79}]}, {"point": "the products' complex", "molecules": "TiH₅O₄F + TiH₄O₄", "free_energy_at_25_C_kJ_per_mol": {"ωB97M-V": 1.9, "PBE0-D3(BJ)": 5.0, "r²SCAN-D4": -3.7, "LC-ωPBE-D3(BJ)": 4.5, "ωB97M-V in C-PCM": 6.9}, "energy_without_thermal_terms_by_ωB97M-V_kJ_per_mol": -57.6, "centre": "Ti6", "centre's_charge": 1.57, "centre's_neighbours": [{"atoms": "Ti6–O5", "group": "OH(Ti), which leaves", "length_ang": 3.783, "bond_order": 0, "charge": -0.78, "hydrogen_bonds_accepted": 0}, {"atoms": "Ti6–O3", "group": "OH", "length_ang": 1.83, "bond_order": 0.97, "charge": -0.79, "hydrogen_bonds_accepted": 0}, {"atoms": "Ti6–O7", "group": "OH", "length_ang": 1.801, "bond_order": 1.06, "charge": -0.77, "hydrogen_bonds_accepted": 0}, {"atoms": "Ti6–O8", "group": "OH", "length_ang": 1.883, "bond_order": 0.77, "charge": -0.81, "hydrogen_bonds_accepted": 1}, {"atoms": "Ti6–O9", "group": "OH₂", "length_ang": 2.179, "bond_order": 0.3, "charge": -0.72, "hydrogen_bonds_accepted": 0}, {"atoms": "Ti6–F10", "group": "F", "length_ang": 1.846, "bond_order": 0.7, "charge": -0.56, "hydrogen_bonds_accepted": 0}]}], "barrier": {"at_25_C_kJ_per_mol": {"ωB97M-V": 59.4, "PBE0-D3(BJ)": 56.5, "r²SCAN-D4": 62.8, "LC-ωPBE-D3(BJ)": 49.0, "ωB97M-V in C-PCM": 73.0}, "range_over_the_methods_kJ_per_mol": 24.0, "that_range_as_percent_of_ωB97M-V's_barrier": 40, "by_ωB97M-V_it_runs": "from intermediate 1 to saddle 2", "its_parts_by_ωB97M-V_kJ_per_mol": {"energy_in_a_vacuum": 63.1, "the_continuum": -23.0, "zero_point_energy": 10.9, "thermal_enthalpy": -8.2, "minus_T_times_entropy": 16.5}, "the_same_rise_by_the_structures'_B3LYP-D4_kJ_per_mol": 48.8}, "rates": [{"celsius": 25, "barrier_by_ωB97M-V_kJ_per_mol": 59.4, "log10_of_the_rate_per_second_with_1_mol_per_L_of_etchant": {"ωB97M-V": 2.4, "PBE0-D3(BJ)": 2.9, "r²SCAN-D4": 1.8, "LC-ωPBE-D3(BJ)": 4.2, "ωB97M-V in C-PCM": 0.0}}, {"celsius": 80, "barrier_by_ωB97M-V_kJ_per_mol": 62.2, "log10_of_the_rate_per_second_with_1_mol_per_L_of_etchant": {"ωB97M-V": 3.7, "PBE0-D3(BJ)": 4.1, "r²SCAN-D4": 3.2, "LC-ωPBE-D3(BJ)": 5.2, "ωB97M-V in C-PCM": 1.7}}], "another_path": {"mechanism": "binding first: the metal takes a new group, beside its waters or in place of one, and the bond breaks afterwards", "points": ["the reactants' complex", "saddle 1", "intermediate 1", {"point": "saddle 3", "what": "Between the two ends of its descents, H17 moves from O11 to O5 and H19 moves from O7 to O11.", "unstable_mode_per_cm": "608i", "that_mode_mostly_changes": ["O5–H17", "O11–H17"], "free_energy_at_25_C_kJ_per_mol": {"ωB97M-V": 24.2, "PBE0-D3(BJ)": 23.8, "r²SCAN-D4": 10.7, "LC-ωPBE-D3(BJ)": 24.2, "ωB97M-V in C-PCM": 28.4}, "energy_without_thermal_terms_by_ωB97M-V_kJ_per_mol": -30.9, "centre": "Ti6", "centre's_charge": 1.57, "centre's_neighbours": [{"atoms": "Ti6–O5", "group": "O(Ti), which leaves", "length_ang": 2.069, "bond_order": 0.43, "charge": -0.8, "hydrogen_bonds_accepted": 1}, {"atoms": "Ti6–O7", "group": "OH", "length_ang": 1.91, "bond_order": 0.7, "charge": -0.83, "hydrogen_bonds_accepted": 1, "angle_from_the_leaving_atom": 85}, {"atoms": "Ti6–O8", "group": "OH", "length_ang": 1.847, "bond_order": 0.9, "charge": -0.82, "hydrogen_bonds_accepted": 0, "angle_from_the_leaving_atom": 88}, {"atoms": "Ti6–O9", "group": "OH", "length_ang": 1.825, "bond_order": 0.97, "charge": -0.81, "hydrogen_bonds_accepted": 0, "angle_from_the_leaving_atom": 90}, {"atoms": "Ti6–F10", "group": "F", "length_ang": 1.841, "bond_order": 0.73, "charge": -0.54, "hydrogen_bonds_accepted": 0, "angle_from_the_leaving_atom": 175}], "other_changing_bonds": [{"atoms": "O5–H17", "length_ang": 1.29, "bond_order": 0.34}, {"atoms": "O11–H17", "length_ang": 1.143, "bond_order": 0.48}, {"atoms": "O11–H19", "length_ang": 1.022, "bond_order": 0.66}]}, {"point": "intermediate 2", "what": "an intermediate with the bond whole, and a new group other than water on the metal", "molecules": "Ti₂H₉O₈F", "free_energy_at_25_C_kJ_per_mol": {"ωB97M-V": -13.8, "PBE0-D3(BJ)": -0.1, "r²SCAN-D4": -11.0, "LC-ωPBE-D3(BJ)": -12.9, "ωB97M-V in C-PCM": -17.5}, "energy_without_thermal_terms_by_ωB97M-V_kJ_per_mol": -80.3, "centre": "Ti6", "centre's_charge": 1.48, "centre's_neighbours": [{"atoms": "Ti6–O5", "group": "OH(Ti), which leaves", "length_ang": 1.971, "bond_order": 0.55, "charge": -0.82, "hydrogen_bonds_accepted": 0}, {"atoms": "Ti6–O7", "group": "O", "length_ang": 1.64, "bond_order": 1.92, "charge": -0.69, "hydrogen_bonds_accepted": 0, "angle_from_the_leaving_atom": 107}, {"atoms": "Ti6–O8", "group": "OH₂", "length_ang": 2.095, "bond_order": 0.36, "charge": -0.72, "hydrogen_bonds_accepted": 0, "angle_from_the_leaving_atom": 82}, {"atoms": "Ti6–O9", "group": "OH₂", "length_ang": 2.095, "bond_order": 0.36, "charge": -0.72, "hydrogen_bonds_accepted": 0, "angle_from_the_leaving_atom": 82}, {"atoms": "Ti6–F10", "group": "F", "length_ang": 1.863, "bond_order": 0.65, "charge": -0.59, "hydrogen_bonds_accepted": 0, "angle_from_the_leaving_atom": 145}], "imaginary_modes_counted_as_real_per_cm": ["23i"]}, {"point": "saddle 4", "what": "Between the two ends of its descents, Ti6–O5 breaks.", "unstable_mode_per_cm": "92i", "that_mode_mostly_changes": ["O5–Ti6"], "free_energy_at_25_C_kJ_per_mol": {"ωB97M-V": 11.0, "PBE0-D3(BJ)": 13.1, "r²SCAN-D4": 8.5, "LC-ωPBE-D3(BJ)": 11.5, "ωB97M-V in C-PCM": 8.3}, "energy_without_thermal_terms_by_ωB97M-V_kJ_per_mol": -38.2, "centre": "Ti6", "centre's_charge": 1.54, "centre's_neighbours": [{"atoms": "Ti6–O5", "group": "OH(Ti), which leaves", "length_ang": 3.021, "bond_order": 0.05, "charge": -0.78, "hydrogen_bonds_accepted": 0}, {"atoms": "Ti6–O7", "group": "OH", "length_ang": 1.825, "bond_order": 0.98, "charge": -0.79, "hydrogen_bonds_accepted": 0, "angle_from_the_leaving_atom": 175}, {"atoms": "Ti6–O8", "group": "OH", "length_ang": 1.783, "bond_order": 1.07, "charge": -0.78, "hydrogen_bonds_accepted": 0, "angle_from_the_leaving_atom": 76}, {"atoms": "Ti6–O9", "group": "OH", "length_ang": 1.794, "bond_order": 1.05, "charge": -0.79, "hydrogen_bonds_accepted": 0, "angle_from_the_leaving_atom": 78}, {"atoms": "Ti6–F10", "group": "F", "length_ang": 1.827, "bond_order": 0.71, "charge": -0.55, "hydrogen_bonds_accepted": 0, "angle_from_the_leaving_atom": 70}]}, "the products' complex"], "barrier_at_25_C_kJ_per_mol": {"ωB97M-V": 59.6, "PBE0-D3(BJ)": 46.2, "r²SCAN-D4": 47.4, "LC-ωPBE-D3(BJ)": 52.4, "ωB97M-V in C-PCM": 69.1}}, "net_reaction": {"about": "That bond's reaction with the neutral reagent, between separate molecules in the continuum with no explicit water, each at 1 mol/L but for water, which is pure. Against eight measured equilibria, ωB97M-V's net reactions are 28 kJ/mol (109%) too favourable for the four in which HF replaces a borate's OH, and 6 (47%) off on average for the rest. Against the NBS tables (Wagman et al., J. Phys. Chem. Ref. Data 11, Suppl. 2, 1982), ωB97M-V in SMD hydrates a lone HF 14 kJ/mol (43%) too weakly, and a water 4 kJ/mol (16%) too strongly, which by itself makes the side with HF too high.", "smiles": "F + [OH][Ti]([OH])([OH])[O][Ti]([OH])([OH])[OH] >> [OH][Ti]([OH])([OH])[F] + [OH][Ti]([OH])([OH])[OH]", "free_energy_at_25_C_kJ_per_mol": {"ωB97M-V": -37.7, "PBE0-D3(BJ)": -33.2, "r²SCAN-D4": -36.6, "LC-ωPBE-D3(BJ)": -39.4, "CCSD(T)": -19.1, "ωB97M-V in C-PCM": -35.1}, "energy_without_thermal_terms_by_ωB97M-V_kJ_per_mol": -18.0}, "other_saddles_or_held_points": {"about": "These are the structures' own B3LYP-D4 energies, with no thermal terms, above the reactants' complex. None is on the paths above.", "list": [{"between": ["intermediate 1", "a side reaction's product"], "is_a_saddle": true, "energy_kJ_per_mol": 35.0, "changing_bonds_ang": ["Ti–O 3.37", "O–H 1.33", "O–H 1.12"]}]}, "starts_in_the_search": 10015, "series": ["M(OH)₃–OM(OH)₃, in which what changes is the element M", "Ti(OH)₃–OTi(OH)₃ with each etchant"], "structures_ang": {"the separate cluster": ["O -1.790 0.089 1.139", "Ti -1.067 1.429 0.166", "O -0.587 2.858 1.194", "O -2.197 2.038 -1.131", "O 0.405 0.627 -0.563", "Ti 1.207 -0.985 -0.468", "O 2.856 -0.917 0.282", "O 0.030 -1.947 0.574", "O 1.415 -1.752 -2.107", "H -1.312 -0.775 1.121", "H -0.229 2.789 2.094", "H -2.827 1.477 -1.610", "H 3.134 -0.312 0.989", "H 0.258 -2.747 1.076", "H 0.703 -1.872 -2.757"], "the reactants' complex": ["O 0.713 -2.037 -1.633", "Ti 0.804 -1.591 0.205", "O -0.755 -1.934 0.986", "O 2.144 -2.518 1.019", "O 1.136 0.176 0.258", "Ti 0.397 1.805 -0.091", "O 1.705 3.061 0.009", "O -0.377 1.750 -1.710", "O -0.938 2.160 1.136", "F 0.044 -0.415 -3.281", "O -2.483 -0.060 1.645", "H 0.554 -2.951 -1.922", "H -1.971 0.774 1.511", "H 2.001 -3.229 1.664", "H 1.870 3.763 -0.641", "H -0.245 1.012 -2.352", "H -0.767 2.676 1.941", "H 0.326 -1.125 -2.598", "H -2.717 -0.068 2.586", "H -1.440 -1.249 1.268"], "saddle 1": ["O -1.687 0.206 0.647", "Ti 0.113 0.070 1.325", "O 0.865 1.583 2.052", "O 0.779 -1.509 1.996", "O 0.817 0.080 -0.316", "Ti 0.849 -0.040 -2.149", "O 2.593 -0.086 -2.634", "O 0.149 -1.634 -2.709", "O 0.221 1.465 -2.967", "F -1.853 0.051 -1.708", "O -1.050 -0.043 3.263", "H -2.467 -0.006 1.183", "H 1.447 2.137 1.508", "H 1.401 -2.028 1.463", "H 3.239 -0.735 -2.309", "H -0.817 -1.729 -2.631", "H -0.733 1.648 -2.928", "H -1.845 0.116 -0.651", "H -0.518 -0.317 4.028", "H -1.503 0.771 3.539"], "intermediate 1": ["O -1.848 1.413 -2.636", "Ti -0.680 1.178 -1.261", "O 1.089 1.304 -1.793", "O -0.934 2.367 0.143", "O -0.797 -0.383 -0.459", "Ti 0.093 -1.410 0.887", "O 0.132 0.594 1.968", "O 0.356 -2.946 -0.095", "O -1.411 -1.875 1.809", "F 1.297 -1.758 2.257", "O 1.950 -0.640 -0.079", "H -2.464 0.755 -2.996", "H 1.391 1.468 -2.700", "H -0.807 3.325 0.061", "H 0.995 0.851 2.327", "H -0.337 -3.624 -0.121", "H -2.306 -1.730 1.460", "H 2.646 -0.337 0.524", "H -0.201 1.374 1.462", "H 1.834 0.073 -0.757"], "saddle 2": ["O 0.481 -1.635 1.393", "Ti -0.681 -1.751 -0.105", "O -1.776 -3.245 -0.079", "O 0.391 -1.612 -1.671", "O -1.510 -0.286 -0.031", "Ti 0.278 1.904 -0.305", "O 1.057 3.326 -0.134", "O -1.341 2.045 1.018", "O 1.477 0.717 -1.496", "F -0.846 2.140 -1.751", "O 1.188 0.860 1.274", "H 1.138 -2.331 1.550", "H -2.744 -3.216 -0.031", "H 0.929 -2.370 -1.950", "H -2.012 2.727 0.846", "H -1.746 1.152 0.810", "H 2.416 0.646 -1.257", "H 0.975 -0.122 1.409", "H 1.197 1.285 2.146", "H 1.128 -0.235 -1.638"], "the products' complex": ["O -0.582 -1.655 1.713", "Ti -1.865 -0.505 1.041", "O 3.353 1.115 -1.088", "O -1.241 1.158 1.518", "O -1.833 -0.612 -0.743", "Ti 1.891 0.037 -0.869", "O 1.804 -0.684 0.779", "O 0.408 0.065 -2.028", "O 0.887 1.767 -0.005", "F 2.574 -1.413 -1.786", "O -3.518 -0.879 1.671", "H -0.668 -2.622 1.681", "H 3.693 1.349 -1.968", "H -1.743 1.862 1.959", "H -1.026 -0.353 -1.278", "H 0.483 -0.489 -2.822", "H 0.092 1.599 0.569", "H 0.980 -1.096 1.151", "H -4.306 -1.097 1.146", "H 0.620 2.450 -0.641"], "saddle 3": ["O -2.135 2.122 -0.397", "Ti -0.427 1.634 -0.780", "O -0.274 0.982 -2.498", "O 0.637 3.086 -0.488", "O 0.122 0.236 0.213", "Ti -0.262 -1.793 0.080", "O 1.284 -1.980 1.186", "O -1.929 -1.467 0.805", "O -0.094 -1.693 -1.735", "F -0.513 -3.617 0.101", "O 1.929 0.359 1.805", "H -2.834 1.524 -0.087", "H -0.847 1.244 -3.236", "H 1.576 3.140 -0.726", "H 1.550 -2.862 1.489", "H -2.221 -0.547 0.906", "H 1.059 0.464 1.070", "H -0.148 -0.818 -2.186", "H 1.895 -0.662 1.792", "H 1.632 0.649 2.686"], "intermediate 2": ["O 1.917 1.639 -1.541", "Ti 1.292 0.856 0.002", "O 1.645 -0.991 0.265", "O 2.555 1.454 1.162", "O -0.267 0.065 -1.176", "Ti -1.772 -1.087 -0.634", "O -2.691 -1.348 -1.968", "O -2.447 0.691 0.245", "O -0.250 -2.525 -0.576", "F -2.568 -1.999 0.783", "O -0.160 1.679 0.910", "H 2.688 1.403 2.120", "H 2.298 -1.245 0.934", "H 2.632 2.293 -1.498", "H -0.397 -3.320 -0.038", "H -3.093 0.626 0.968", "H -1.632 1.186 0.599", "H 0.019 2.195 1.711", "H 0.581 -2.060 -0.220", "H -0.350 0.486 -2.046"], "saddle 4": ["O -0.666 -0.561 3.780", "Ti -0.231 -0.131 2.063", "O -0.814 1.556 1.601", "O 1.554 -0.268 1.946", "O -1.067 -1.181 0.841", "Ti -1.213 -0.083 -1.970", "O -1.455 0.513 -3.678", "O 0.463 -0.676 -1.841", "O -1.595 1.359 -0.974", "F -2.401 -1.459 -1.791", "O 2.726 -0.013 -0.491", "H -1.570 -0.693 4.109", "H -0.441 2.397 1.910", "H 2.051 -0.171 1.092", "H -0.969 0.142 -4.433", "H 1.284 -0.417 -1.349", "H -1.333 1.508 -0.026", "H 3.469 -0.610 -0.683", "H 3.057 0.878 -0.693", "H -0.848 -2.090 0.586"]}, "run_times": ["search by a learned potential (OrbMol-v2) plus a model of solvation, 5 runs (5 to 20 atoms): 31 to 963 s each on 16 vCPUs (AMD EPYC, Intel Xeon).", "convergence of saddles, with the descents to their ends, by B3LYP-D4 in C-PCM water, in PySCF, 10 runs (20 atoms): 509 to 2,006 s each on 8 vCPUs (AMD EPYC, Intel Xeon).", "relaxation of the lowest candidates by B3LYP-D4 in C-PCM water, in PySCF, 8 runs (15 to 20 atoms): 278 to 536 s each on 8 vCPUs (AMD EPYC, Intel Xeon).", "vibrations by B3LYP-D4 in C-PCM water, in PySCF, 12 runs (15 to 20 atoms): 313 to 741 s each on 16 vCPUs (AMD EPYC, Intel Xeon).", "def2-TZVPD single points in PySCF, in four functionals in SMD water, and in ωB97M-V also in C-PCM and a vacuum, 22 runs (2 to 20 atoms): 11 to 1,540 s each on 4 vCPUs (AMD EPYC, Intel Xeon).", "search by a learned potential (OrbMol-v2) plus a model of solvation, 4 runs (2 to 9 atoms): 11 to 243 s each on 4 vCPUs (AMD EPYC, Intel Xeon).", "relaxation of the lowest candidates by B3LYP-D4 in C-PCM water, in PySCF, 4 runs (2 to 9 atoms): 12 to 163 s each on 4 vCPUs (AMD EPYC).", "vibrations by B3LYP-D4 in C-PCM water, in PySCF, 4 runs (2 to 9 atoms): 7 to 149 s each on 4 vCPUs (AMD EPYC)."]}